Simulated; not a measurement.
{"formula": "Sc3CrMn8", "space_group": "P1", "property": "magnetic moments under pressure", "method": {"name": "r²SCAN, from cells of slightly less and more volume with the shape and atoms relaxed, at 0 K", "program": "dft", "known_error": "In our tests of r²SCAN on three strongly magnetic metals, the net moment's fall with pressure was within 12% of the measured one in two of them, but three times too small in YFe₂, and in 29 crystals whose d ln m/d ln V was 1 or more, another meta-GGA found no magnetic order in half, and typically differed by a factor of two in the rest."}, "notes": ["r²SCAN can give V, Cr or Mn moments that are too large, or that the real metal lacks, and may then make it far too soft. In one test, on ten metals in which a third or more of the atoms were of those elements and had at least 1 μB, three bulk moduli were 24 to 43% below the measured ones, and the rest within 18%.", "The remaining notes are on the crystal's structure and ground state.", "r²SCAN puts the magnetic metals Cr, Fe and Co too low in energy beside many of their compounds, so one that has been made can seem unstable, most of all where that element is among its competing phases.", "A non-collinear magnetic order, of which none was calculated, may be lower.", "r²SCAN can give a metal moments that are too large, or that the real one lacks, and can choose the wrong order.", "r²SCAN's large moments on Mn made several metals' volumes over 5% too large in our tests."], "values": {"log_moment_slope_with_log_volume": 0.85, "hydrostatic_bulk_modulus_GPa": 62.0}, "structure": {"cell": {"a": 5.2, "b": 5.221, "c": 9.002, "alpha": 89.89, "beta": 73.26, "gamma": 60.46}, "sites": [["Sc", "1a", 0, 0, 0], ["Sc", "1a", 0.0102, 0.4885, 0.4849], ["Sc", "1a", 0.252, 0.868, 0.6202], ["Cr", "1a", 0.2743, 0.3792, 0.1075], ["Mn", "1a", 0.1213, 0.9122, 0.3088], ["Mn", "1a", 0.1285, 0.4257, 0.8103], ["Mn", "1a", 0.6056, 0.9566, 0.296], ["Mn", "1a", 0.6091, 0.9313, 0.812], ["Mn", "1a", 0.6199, 0.4374, 0.3088], ["Mn", "1a", 0.6243, 0.4386, 0.802], ["Mn", "1a", 0.6456, 0.1754, 0.5564], ["Mn", "1a", 0.6549, 0.6747, 0.0581]], "relaxed_in": "r²SCAN", "starting_structure": "a calculated one from the Alexandria database"}, "ground_state": {"method": "r²SCAN", "program": "dft", "energy_above_hull_meV_per_atom": 58, "magnetic_order": "antiferromagnetic"}, "notes_on_the_results": {"notes": ["With 2% less and more volume (steps of 0.02 in ln V), and the shape and atoms relaxed, in the same magnetic order, the pressure changes by +1.27 and −1.21 GPa, which is a bulk modulus of 62.0 GPa. Each 1% of volume changes a by 0.35%, b by 0.33% and c by 0.32%, and the angles too.", "The integral of the spin density's size, which is 2.99 μB per atom, changes by −1.75% when squeezed and by +1.66% when stretched, so d ln m/d ln V is 0.85.", "The remaining notes are on the crystal's structure and ground state.", "The crystal's relaxation began in space group R3m with 12 atoms in the primitive cell, and didn't keep that symmetry."]}, "run_times": {"this_property": ["r²SCAN relaxation in a fixed cell, 9 runs (24 atoms, 240 k-points, spin-polarised): from 7.1 min (3 steps) to 12 min (5 steps) on 16 vCPUs (Intel Xeon), summing to 83 min."]}}